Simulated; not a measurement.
{"formula": "AgCuMgF6", "space_group": "C2/c", "property": "electric field gradients and quadrupole couplings", "method": {"name": "r²SCAN+U (U = 3 eV on Cu)", "program": "dft", "known_error": "In our tests on 74 crystals, none a known magnet or with a U, 83 quadrupole couplings lay typically 10% from the measured ones, but small ones can be far off, and in four salts with nearly degenerate d orbitals Fe's Mössbauer splittings were mostly 1.6 to 3 times too large."}, "notes": ["The gradients are for atoms at rest. Vzz is the tensor's principal value of largest size. A coupling is the size of eQVzz/h, for the isotope's tabulated quadrupole moment Q (Stone, IAEA, INDC(NDS)-0833, 2021). A site's number counts its element's sites in the structure's order.", "The gradients are those of the magnetic state, whose order, uneven filling of the orbitals or slight distortion can give a site a gradient or an asymmetry that the structure's symmetry forbids. Where it makes a site's atoms differ, the largest is given. An NQR line leaves out the hyperfine field of that order, which would split it.", "The remaining notes are on the crystal's structure and ground state.", "r²SCAN+U can choose the wrong magnetic order, or give one to a crystal that really has none.", "Where Cu is beyond divalent, the gap and the moments can be false: r²SCAN with a U gave both to LaCuO₃, whose films are paramagnetic metals (Wang et al., arXiv:2504.07369, 2025).", "With a U, an order of the d orbitals can distort a crystal far more than it really does."], "caution": "Some of these results are doubtful; see the notes after them.", "values": {"sites": {"Ag": {"Vzz_1e21_V_per_m2": -17.0, "asymmetry": 0.89}, "Cu": {"Vzz_1e21_V_per_m2": -23.1, "asymmetry": 0.02, "Vzz_axis": "at 86° to its shortest bond (to F)", "isotope": "63Cu", "quadrupole_coupling_size_MHz": 123, "highest_NQR_line_MHz": 61.5}, "Mg": {"Vzz_1e21_V_per_m2": 0.61, "asymmetry": 0.79, "isotope": "25Mg", "quadrupole_coupling_size_MHz": 2.92, "highest_NQR_line_MHz": 0.798}, "F1": {"Vzz_1e21_V_per_m2": -8.55, "asymmetry": 0.99}, "F2": {"Vzz_1e21_V_per_m2": 12.2, "asymmetry": 0.41}, "F3": {"Vzz_1e21_V_per_m2": 7.84, "asymmetry": 0.92}}}, "structure": {"cell": {"a": 5.374, "b": 8.861, "c": 9.452, "beta": 93.55}, "sites": [["Ag", "4a", 0, 0, 0], ["Cu", "4e", 0, 0.3457, 0.25], ["Mg", "4e", 0, 0.6839, 0.25], ["F", "8f", 0.1476, 0.4896, 0.8618], ["F", "8f", 0.161, 0.159, 0.8737], ["F", "8f", 0.1915, 0.1964, 0.352]], "relaxed_in": "r²SCAN+U (U = 3 eV on Cu)", "starting_structure": "a calculated one from the Alexandria database"}, "ground_state": {"method": "r²SCAN+U", "program": "dft", "energy_above_hull_meV_per_atom": 38, "magnetic_order": "antiferromagnetic"}, "notes_on_the_results": {"notes": ["By Löwdin's projections, Cu's d orbitals hold 9.14 electrons, and dxy + dx²−y² − (dxz + dyz)/2 − dz² is −0.75, with z along the axis of Vzz. These counts move charge from anions to cations, so they compare only between sites with like neighbours, and to about 0.03 electron. A positive imbalance makes Vzz more positive, but uneven p orbitals, which aren't counted, often outweigh it.", "Where the asymmetry is near 1, Vzz's sign and axis say little.", "The remaining notes are on the crystal's structure and ground state.", "The crystal's relaxation began in space group P-31c with 18 atoms in the primitive cell, and didn't keep that symmetry.", "The electrons with a U may settle in several states, and this is the lowest that a search found in this cell.", "The crystal has moments on Ag, which has no U, and in our tests on such compounds the gap in r²SCAN+U was typically a third of HSE06's."]}, "run_times": {"this_property": ["r²SCAN+U single point with electric field gradients (36 atoms, 96 k-points, spin-polarised): 72 s on 16 vCPUs (AMD EPYC).", "r²SCAN+U single point (36 atoms, 96 k-points, spin-polarised): 79 s on 16 vCPUs (AMD EPYC).", "Together these used 40 vCPU-minutes."]}}